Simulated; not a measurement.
{"formula": "SrSbF5", "space_group": "P2_1/c", "property": "phonon spectrum", "method": {"name": "harmonic phonons by finite displacements in r²SCAN", "program": "The DFT code for the forces and phonopy 4.13 for the interpolation, with our own scripts for the force constants and sums", "known_error": "In our tests of r²SCAN on insulators without moments, the highest optical frequency at Γ, without any longitudinal shift, was typically 1.3% from the measured one (91 crystals) and the entropy at 298 K 1.2% (62), with nine in ten within about 6 and 4%, but one soft polar mode was 30% too low."}, "notes": ["The force constants are from frozen waves at 8 distinct wavevectors, on a superlattice that is at least 14 Å across.", "The LO–TO splitting is from Born charges and ε∞ found by perturbation theory with r²SCAN.", "The optical frequencies at Γ are without the shift of the longitudinal modes.", "The sums over the modes are given whether or not the crystal survives to each temperature, and leave out anharmonicity and thermal expansion.", "An instability between the calculated wavevectors could be missed, as could a weak one to a uniform strain.", "The Debye temperature is that of a Debye spectrum with the same mean frequency, and can lie far from the usual one, which rests on the sound waves.", "The dispersion's lines are in the reciprocal axes of the conventional cell, and run from Γ up to the wave that doubles the primitive cell. A point with * is interpolated, which is least sure for the lowest branches, and can make a real mode imaginary. At ζ = 0 the longitudinal modes have their shift for that direction.", "Wavevectors q are in the reciprocal axes of the conventional cell.", "The values leave out spin–orbit coupling.", "The remaining notes are on the crystal's structure and ground state.", "The gap of a halide in r²SCAN is typically 25 to 35% too narrow, by our tests."], "caution": "Some of these results are doubtful; see the notes after them.", "values": {"has_imaginary_modes": null, "highest_frequency_cm-1": 593, "optical_frequencies_at_gamma_cm-1": [25, 37, 42, 44, 52, 56, 63, 74, 75, 76, 80, 81, 86, 90, 91, 94, 101, 113, 114, 118, 121, 122, 128, 129, 132, 138, 139, 142, 146, 151, 159, 162, 165, 168, 170, 172, 172, 181, 184, 190, 198, 198, 208, 210, 213, 220, 237, 238, 243, 255, 263, 269, 281, 284, 287, 288, 289, 293, 297, 312, 314, 317, 322, 328, 340, 372, 374, 410, 411, 421, 426, 430, 434, 496, 506, 524, 542, 550, 552, 553, 587], "highest_longitudinal_frequency_at_gamma_cm-1": 593, "frequencies_at_zone_boundary_cm-1": {"q = (1/2, 0, 1/2)": [18, 18, 36, 36, 57, 57, 62, 62, 70, 70, 75, 75, 81, 81, 86, 86, 90, 90, 95, 95, 103, 103, 109, 109, 121, 121, 129, 129, 140, 140, 148, 148, 159, 159, 167, 167, 173, 173, 180, 180, 184, 184, 188, 188, 201, 201, 210, 210, 228, 228, 238, 238, 260, 260, 278, 278, 281, 281, 288, 288, 303, 303, 314, 314, 328, 328, 339, 339, 378, 378, 417, 417, 427, 427, 450, 450, 512, 512, 537, 537, 551, 551, 574, 574], "q = (1/2, 1/2, 1/2)": [21, 21, 39, 39, 55, 55, 61, 61, 64, 64, 75, 75, 80, 80, 82, 82, 95, 95, 101, 101, 104, 104, 110, 110, 129, 129, 134, 134, 144, 144, 145, 145, 156, 156, 158, 158, 165, 165, 179, 179, 182, 182, 192, 192, 198, 198, 205, 205, 228, 228, 235, 235, 273, 273, 274, 274, 285, 285, 289, 289, 303, 303, 311, 311, 330, 330, 336, 336, 402, 402, 411, 411, 432, 432, 433, 433, 514, 514, 519, 519, 567, 567, 571, 571], "q = (1/2, 0, 0)": [21, 36, 39, 42, 43, 54, 56, 56, 61, 66, 71, 76, 77, 77, 88, 89, 92, 98, 103, 105, 105, 106, 110, 111, 116, 116, 123, 125, 138, 144, 150, 150, 157, 158, 165, 168, 169, 170, 177, 179, 183, 192, 195, 197, 201, 203, 207, 214, 224, 229, 240, 242, 253, 268, 275, 277, 280, 283, 290, 295, 300, 304, 314, 314, 323, 327, 333, 350, 374, 384, 415, 417, 418, 428, 455, 465, 503, 507, 520, 543, 552, 553, 556, 590], "q = (0, 1/2, 0)": [24, 24, 28, 28, 46, 46, 51, 51, 64, 64, 74, 74, 80, 80, 86, 86, 91, 91, 100, 100, 106, 106, 109, 109, 125, 125, 130, 130, 136, 136, 147, 147, 161, 161, 163, 163, 164, 164, 172, 172, 181, 181, 195, 195, 200, 200, 210, 210, 235, 235, 247, 247, 274, 274, 279, 279, 288, 288, 294, 294, 297, 297, 312, 312, 324, 324, 335, 335, 393, 393, 408, 408, 424, 424, 430, 430, 501, 501, 537, 537, 549, 549, 586, 586], "q = (1/2, 1/2, 0)": [26, 26, 38, 38, 56, 56, 56, 56, 69, 69, 71, 71, 83, 83, 90, 90, 93, 93, 101, 101, 105, 105, 114, 114, 122, 122, 126, 126, 131, 131, 146, 146, 158, 158, 164, 164, 170, 170, 172, 172, 188, 188, 193, 193, 198, 198, 204, 204, 230, 230, 238, 238, 272, 272, 278, 278, 280, 280, 295, 295, 302, 302, 312, 312, 327, 327, 337, 337, 399, 399, 417, 417, 419, 419, 445, 445, 501, 501, 538, 538, 549, 549, 577, 577], "q = (0, 1/2, 1/2)": [28, 28, 37, 37, 46, 46, 55, 55, 65, 65, 67, 67, 76, 76, 87, 87, 90, 90, 98, 98, 101, 101, 113, 113, 124, 124, 138, 138, 142, 142, 154, 154, 158, 158, 162, 162, 166, 166, 172, 172, 176, 176, 188, 188, 206, 206, 209, 209, 234, 234, 244, 244, 273, 273, 274, 274, 285, 285, 295, 295, 304, 304, 305, 305, 328, 328, 334, 334, 397, 397, 399, 399, 425, 425, 432, 432, 516, 516, 518, 518, 565, 565, 576, 576], "q = (0, 0, 1/2)": [34, 34, 35, 35, 45, 45, 49, 49, 56, 56, 67, 67, 73, 73, 89, 89, 97, 97, 100, 100, 109, 109, 116, 116, 118, 118, 129, 129, 142, 142, 152, 152, 159, 159, 162, 162, 167, 167, 177, 177, 183, 183, 194, 194, 205, 205, 213, 213, 226, 226, 243, 243, 258, 258, 275, 275, 285, 285, 294, 294, 305, 305, 309, 309, 325, 325, 332, 332, 373, 373, 413, 413, 422, 422, 436, 436, 508, 508, 549, 549, 551, 551, 572, 572]}, "dispersion_cm-1": {"(ζ, 0, 0)": {"ζ = 0": [0, 0, 0, 25, 37, 44, 44, 52, 56, 63, 74, 75, 76, 80, 81, 89, 90, 91, 94, 101, 113, 114, 119, 121, 122, 129, 129, 132, 138, 139, 142, 146, 151, 159, 162, 166, 168, 170, 172, 181, 184, 190, 198, 198, 208, 210, 213, 220, 224, 237, 241, 243, 255, 263, 272, 281, 284, 287, 288, 293, 297, 303, 312, 314, 317, 328, 337, 340, 372, 374, 410, 421, 422, 430, 434, 483, 506, 506, 524, 542, 550, 552, 553, 593], "ζ = 1/4*": [19, 27, 28, 34, 37, 42, 49, 57, 60, 65, 70, 75, 79, 82, 85, 85, 91, 95, 99, 103, 110, 110, 112, 116, 118, 123, 126, 130, 137, 143, 144, 150, 154, 161, 163, 165, 169, 171, 174, 176, 185, 194, 195, 201, 204, 205, 207, 218, 222, 231, 242, 243, 254, 265, 274, 278, 282, 284, 291, 292, 302, 302, 314, 314, 320, 327, 335, 345, 373, 379, 412, 418, 420, 432, 440, 477, 505, 507, 522, 543, 551, 553, 554, 591], "ζ = 1/2": [21, 36, 39, 42, 43, 54, 56, 56, 61, 66, 71, 76, 77, 77, 88, 89, 92, 98, 103, 105, 105, 106, 110, 111, 116, 116, 123, 125, 138, 144, 150, 150, 157, 158, 165, 168, 169, 170, 177, 179, 183, 192, 195, 197, 201, 203, 207, 214, 224, 229, 240, 242, 253, 268, 275, 277, 280, 283, 290, 295, 300, 304, 314, 314, 323, 327, 333, 350, 374, 384, 415, 417, 418, 428, 455, 465, 503, 507, 520, 543, 552, 553, 556, 590]}, "(0, ζ, 0)": {"ζ = 0": [0, 0, 0, 26, 37, 42, 44, 52, 56, 63, 74, 75, 76, 81, 83, 86, 90, 91, 98, 101, 113, 114, 118, 121, 122, 128, 129, 132, 138, 139, 142, 146, 151, 159, 162, 165, 168, 170, 172, 172, 181, 184, 190, 198, 198, 208, 210, 213, 237, 238, 243, 244, 263, 269, 280, 284, 287, 288, 289, 293, 297, 312, 312, 314, 317, 322, 328, 340, 372, 401, 410, 411, 421, 426, 430, 436, 496, 506, 526, 542, 552, 553, 583, 587], "ζ = 1/4*": [16, 22, 27, 32, 35, 42, 43, 54, 57, 67, 72, 76, 77, 78, 85, 88, 91, 93, 97, 103, 109, 109, 113, 116, 120, 125, 132, 134, 135, 137, 142, 150, 153, 161, 164, 164, 167, 167, 168, 174, 180, 186, 188, 198, 198, 206, 209, 211, 236, 236, 245, 246, 267, 272, 279, 282, 288, 288, 291, 294, 296, 305, 312, 314, 321, 324, 330, 338, 378, 403, 406, 411, 421, 427, 428, 434, 497, 504, 529, 541, 550, 551, 584, 587], "ζ = 1/2": [24, 24, 28, 28, 46, 46, 51, 51, 64, 64, 74, 74, 80, 80, 86, 86, 91, 91, 100, 100, 106, 106, 109, 109, 125, 125, 130, 130, 136, 136, 147, 147, 161, 161, 163, 163, 164, 164, 172, 172, 181, 181, 195, 195, 200, 200, 210, 210, 235, 235, 247, 247, 274, 274, 279, 279, 288, 288, 294, 294, 297, 297, 312, 312, 324, 324, 335, 335, 393, 393, 408, 408, 424, 424, 430, 430, 501, 501, 537, 537, 549, 549, 586, 586]}, "(0, 0, ζ)": {"ζ = 0": [0, 0, 0, 25, 37, 44, 51, 52, 56, 63, 75, 76, 79, 80, 81, 90, 90, 91, 94, 101, 113, 114, 118, 121, 122, 129, 132, 133, 138, 139, 142, 146, 151, 159, 162, 166, 168, 170, 172, 181, 182, 184, 190, 198, 208, 209, 210, 213, 220, 237, 241, 243, 255, 263, 270, 281, 284, 287, 288, 293, 297, 308, 312, 314, 317, 328, 334, 340, 372, 374, 410, 414, 421, 426, 430, 434, 506, 524, 542, 548, 550, 552, 553, 587], "ζ = 1/4*": [18, 19, 28, 36, 39, 45, 48, 49, 56, 62, 69, 73, 75, 78, 83, 92, 94, 95, 96, 102, 111, 112, 115, 120, 122, 125, 128, 132, 137, 138, 150, 151, 155, 160, 161, 166, 166, 169, 172, 175, 184, 188, 194, 194, 202, 210, 212, 213, 222, 233, 243, 243, 256, 262, 271, 280, 284, 286, 291, 294, 300, 307, 311, 314, 317, 329, 334, 336, 372, 374, 411, 414, 421, 424, 433, 435, 506, 516, 547, 548, 550, 552, 559, 583], "ζ = 1/2": [34, 34, 35, 35, 45, 45, 49, 49, 56, 56, 67, 67, 73, 73, 89, 89, 97, 97, 100, 100, 109, 109, 116, 116, 118, 118, 129, 129, 142, 142, 152, 152, 159, 159, 162, 162, 167, 167, 177, 177, 183, 183, 194, 194, 205, 205, 213, 213, 226, 226, 243, 243, 258, 258, 275, 275, 285, 285, 294, 294, 305, 305, 309, 309, 325, 325, 332, 332, 373, 373, 413, 413, 422, 422, 436, 436, 508, 508, 549, 549, 551, 551, 572, 572]}}, "density_of_states": {"bin_width_cm-1": 40, "percent_of_modes": [5, 11, 14, 11, 13, 7, 6, 10, 5, 2, 6, 1, 3, 4, 3]}, "mean_frequency_cm-1": 228, "mean_frequency_by_element_cm-1": {"Sr": 135, "Sb": 158, "F": 260}, "debye_temperature_of_the_mean_frequency_K": 437, "widest_gap_cm-1": 22, "branch_groups": [{"branches": 52, "range_cm-1": [0, 247], "kinetic_energy_percent": {"F": 60, "Sr": 22, "Sb": 18}}, {"branches": 16, "range_cm-1": [253, 350], "kinetic_energy_percent": {"F": 90}}, {"branches": 8, "range_cm-1": [372, 489], "kinetic_energy_percent": {"F": 94}}, {"branches": 8, "range_cm-1": [496, 593], "kinetic_energy_percent": {"F": 87, "Sb": 13}}], "zero_point_energy_meV_per_atom": 42.4, "vibrational_free_energy_meV_per_atom": {"50 K": 42, "100 K": 38, "200 K": 20, "298 K": -7, "600 K": -131, "1000 K": -353}, "vibrational_entropy_J_per_K_mol_atoms": {"50 K": 4.3, "100 K": 11.0, "200 K": 22.3, "298 K": 30.6, "600 K": 46.8, "1000 K": 59.3}, "isochoric_heat_capacity_J_per_K_mol_atoms": {"50 K": 6.6, "100 K": 13.0, "200 K": 19.4, "298 K": 22.0, "600 K": 24.1, "1000 K": 24.6}, "isochoric_specific_heat_at_298_K_J_per_g_K": 0.505, "mean_on_site_force_constant_N_per_m": {"Sr": 115, "Sb": 343, "F": 101}, "rms_displacement_along_one_axis_at_298_K_Å": null, "rms_displacement_along_one_axis_at_0_K_Å": null, "rms_displacement_by_axis_at_298_K_Å": null}, "structure": {"cell": {"a": 7.287, "b": 8.035, "c": 8.481, "beta": 112.2}, "sites": [["Sr", "4e", 0.0304, 0.344, 0.3284], ["Sb", "4e", 0.566, 0.0339, 0.3035], ["F", "4e", 0.0402, 0.1411, 0.1146], ["F", "4e", 0.1389, 0.5714, 0.1588], ["F", "4e", 0.337, 0.6312, 0.7784], ["F", "4e", 0.3999, 0.1121, 0.8684], ["F", "4e", 0.3015, 0.118, 0.5073]], "relaxed_in": "r²SCAN", "starting_structure": "a calculated one from the Alexandria database"}, "ground_state": {"method": "r²SCAN", "program": "dft", "energy_above_hull_meV_per_atom": 62, "magnetic_order": "none"}, "notes_on_the_results": {"notes": ["The zone's boundary is listed only where a wave doubles the cell. The softest mode there has 56% of its kinetic energy on F and 35% on Sb. F moves furthest.", "A mode at Γ or on the zone's boundary is too soft, beside the calculation's noise, to be sure of its frequency or that it's real, so the displacements are unsettled and may be far off, and the sums at 50 to 200 K are less sure than the rest.", "The remaining notes are on the crystal's structure and ground state.", "The crystal's relaxation moved far from the starting structure.", "The crystal lies 62 meV per atom above another structure of this formula, a measured one (COD 9007853) in space group Pbcm."]}, "run_times": {"this_property": ["r²SCAN single point (28 atoms, 32 k-points): 61 s on 4 vCPUs (Intel Xeon).", "r²SCAN single point, 189 runs: from 11 s (28 atoms, 32 k-points) to 77 s (56 atoms, 16 k-points) on 16 vCPUs, summing to 1.8 h.", "r²SCAN DFPT permittivity and Born charges with their ground state (28 atoms, 24 k-points, further k-points of its own for the field's response): 43 s on 16 vCPUs (Intel Xeon).", "phonopy, phonon spectrum and thermal properties from given force constants (28 atoms): 21 s on 4 vCPUs (Intel Xeon).", "phonopy, phonon density of states from given force constants (28 atoms): 5 s on 4 vCPUs (Intel Xeon).", "phonopy, phonon dispersion from given force constants (28 atoms): 3 s on 4 vCPUs (Intel Xeon).", "Together these used 29 vCPU-hours."]}}